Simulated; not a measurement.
{"material": "Hf0.5Zr0.5O2 with Ba on 6.25% of the cation sites and compensating vacancies on 3.12% of the O sites, as a (111) film at +2% biaxial strain", "wanted": "its permittivity, stiffness and piezoelectric constants", "series": ["Hf0.5Zr0.5O2 with n Ba on cation sites and n anion vacancies, in a cell of 32 formula units, as a (111) film at +2% strain: the number n changes", "Hf0.5Zr0.5O2 with 2 X on cation sites and 2 anion vacancies, in a cell of 32 formula units, as a (111) film at +2% strain: the element X changes", "Hf0.5Zr0.5O2 with 2 Ba on cation sites and 2 anion vacancies, in a cell of 32 formula units, as a (111) film: the strain changes", "Fluorite oxides with 2 Ba on cation sites and 2 anion vacancies, in a cell of 32 formula units, as a (111) film at +2% strain: the host changes"], "method": "Plane-wave PAW DFT in our DFT code, at 0 K, in a neutral periodic cell of 32 formula units, Hf15Zr15Ba2O62, with a smooth cutoff centred at 570 eV (510 in HSE06). Structures were searched with the learned potential PET-MAD, and relaxed on the forces of r²SCAN+rVV10. The cations are in one fixed quasi-random arrangement. Vacancies and guest anions are on the lowest sites that a search of each stress-free phase found. The search for the tetragonal phase leans against forms in which Hf and Zr lose their eighth bond, so such a form can lie lower. The film is a bulk cell with no surfaces, whose plane is held at this strain from the same composition's stress-free polar phase (positive is tensile). It can stretch and shear out of that plane. The other phases are clamped to that plane, each in the lowest of the orientations that fit it best. One that wasn't found may last in an orientation that fits less well. Values in r²SCAN, PBEsol and LDA are each relaxed again in that functional, on its own lattice. Gaps are between the last filled and the first empty level on four k-points that include Γ, after a search for lower electronic states, and HSE06's are on the r²SCAN+rVV10 structures. Optical permittivities and Born charges are by perturbation theory, on k-points that our DFT code refines. The ions' harmonic response, the stiffness and the Berry phases are by finite differences on the k-point (¼, ¼, ¼).", "definitions": "Permittivities are relative and at fixed strain, stiffnesses are at fixed field, and piezoelectric constants are the proper ones. All are those of one domain, with no part from moving walls, hopping defects or a change of phase. Axes 1, 2 and 3 are x, y and z, which lie along or near each cell's a, b and c. In the polar phase a is the long axis, and c points along the polarisation as counted from the fluorite structure. The tetragonal phase has a cell like the fluorite's, and its fourfold axis is that of its largest shift, which is usually a. d33f is along the normal of the film, with the plane across it clamped. A mean is a third of the trace. Stiffnesses are the slopes of the stress in the strained state, and C13 is that of σ3. The effective polar frequency is that at which one vibration with all the Born charges' strength would give the ions' part of the permittivity. The shifts are means along axis 3, for a field or a strain along it, and linearity is tested only there. Coordinations are Hoppe's effective ones.", "known_errors": ["Mean errors of r²SCAN+rVV10 against measurements at room temperature, with marks that were set beforehand: monoclinic and polar fluorites' static permittivity, 17% on 4 values (mark 25%); bulk yttria-stabilised zirconia's static permittivity, 21% on 4 values (mark 20%) and 44% on 1 change with doping, which misses; doped tetragonal and cubic films' static permittivity, 41% on 6 values (mark 25%), which misses; yttria-stabilised zirconia's optical permittivity, 9% on 1 value (mark 10%).", "For HfO2 and its alloys alone, the sizes were off by these amounts: static permittivity −31 to +145% (8 values).", "For ZrO2 and its alloys alone, the sizes were off by these amounts: static permittivity −11 to +27% (6 values); optical permittivity +9% (1 value).", "Laboratories differ by up to about half on these permittivities. Stiffnesses, piezoelectric constants, strained films and uncompensated vacancies weren't checked against measurements.", "Against denser k-meshes, in one or two doped cells, the semilocal permittivities, stiffnesses and e33 moved by 0.2% at most, and the shears' e by under 2%, but the one k-point splits tetragonal HfO2's two equal principal values by up to 6%.", "In 16 polar cells VASP, along our DFT code's patterns of shifts, differed on average by 2.9% in the ions' part of ε33, 3.7% in e33 and 0.6% in C33.", "In 3 doped hafnias, the standard deviation between two or three quasi-random arrangements was 0 to 2% in the monoclinic phase's mean static permittivity, 1 to 5% in the polar one's, 18 to 39% in the tetragonal one's and 7 to 43% in e33.", "In 5 doped zirconias, the standard deviation between two or three quasi-random arrangements was 0 to 1% in the monoclinic phase's mean static permittivity, 1 to 10% in the polar one's, 2 to 7% in the tetragonal one's and 3 to 32% in e33."], "doubts": ["Some of these results are doubtful; see the notes after them."], "phases": {"polar orthorhombic (Pca2₁)": {"mean_static_permittivity": {"r²SCAN+rVV10": 29.3, "r²SCAN": 33.0, "PBEsol": 32.8, "LDA": 29.0}, "static_permittivity_normal_to_the_film": {"r²SCAN+rVV10": 27.0, "r²SCAN": 31.4, "PBEsol": 29.9, "LDA": 26.2}, "static_permittivity_11_22_33": {"r²SCAN+rVV10": [23.2, 27.7, 36.9], "r²SCAN": [23.5, 30.4, 45.0], "PBEsol": [25.0, 30.3, 43.0], "LDA": [24.1, 28.0, 35.0]}, "mean_optical_permittivity": {"r²SCAN+rVV10": 4.82, "r²SCAN": 4.78, "PBEsol": 5.23, "LDA": 5.25}, "e33_C_per_m2": {"r²SCAN+rVV10": -1.47, "r²SCAN": -2.63, "PBEsol": -2.01, "LDA": -1.53}, "e31_C_per_m2": {"r²SCAN+rVV10": -1.57, "r²SCAN": -3.48, "PBEsol": -2.02, "LDA": -0.93}, "e32_C_per_m2": {"r²SCAN+rVV10": -1.86, "r²SCAN": -3.18, "PBEsol": -2.27, "LDA": -1.48}, "e15_C_per_m2": {"r²SCAN+rVV10": -0.2, "r²SCAN": -0.63, "PBEsol": -0.37, "LDA": 0.0}, "e24_C_per_m2": {"r²SCAN+rVV10": 0.44, "r²SCAN": 0.41, "PBEsol": 0.46, "LDA": 0.45}, "d33f_pm_per_V": {"r²SCAN+rVV10": -0.03, "r²SCAN": 0.27, "PBEsol": 0.2, "LDA": -0.75}, "C11_C22_C33_GPa": {"r²SCAN+rVV10": [269, 333, 350], "r²SCAN": [194, 301, 325], "PBEsol": [253, 314, 328], "LDA": [309, 341, 348]}, "C23_C13_C12_GPa": {"r²SCAN+rVV10": [100, 77, 88], "r²SCAN": [76, 38, 42], "PBEsol": [90, 69, 79], "LDA": [103, 94, 106]}, "C44_C55_C66_GPa": {"r²SCAN+rVV10": [76, 51, 67], "r²SCAN": [71, 21, 47], "PBEsol": [70, 41, 55], "LDA": [76, 61, 73]}, "gap_eV": {"r²SCAN+rVV10": 4.17, "r²SCAN": 4.2, "PBEsol": 3.72, "LDA": 3.72, "HSE06": 5.27}, "lattice_constants_A": {"r²SCAN+rVV10": [5.291, 5.084, 5.158], "r²SCAN": [5.309, 5.102, 5.174], "PBEsol": [5.277, 5.08, 5.153], "LDA": [5.227, 5.037, 5.108]}, "what_explains_them_in_r²SCAN+rVV10": {"angles_deg": [91.3, 92.0, 91.8], "volume_per_cation_site_A3": 34.64, "density_g_per_cm3": 7.958, "by_element": {"Ba": {"coordination": 7.4, "bond_A": 2.645, "bader_charge_e": 1.54, "mean_born_charge_e": 2.82, "shift_against_O_pm_per_MV_per_cm": 0.58, "shift_against_O_pm_per_percent_of_strain": -0.89}, "Hf": {"coordination": 6.5, "bond_A": 2.128, "bader_charge_e": 2.72, "mean_born_charge_e": 5.21, "shift_against_O_pm_per_MV_per_cm": 1.38, "shift_against_O_pm_per_percent_of_strain": -1.06}, "Zr": {"coordination": 6.4, "bond_A": 2.146, "bader_charge_e": 2.68, "mean_born_charge_e": 5.29, "shift_against_O_pm_per_MV_per_cm": 1.49, "shift_against_O_pm_per_percent_of_strain": -0.94}, "O": {"coordination": 3.2, "bond_A": 2.139, "bader_charge_e": -1.36, "mean_born_charge_e": -2.63}}, "mean_stress_in_the_plane_GPa": 3.0, "anions'_mean_polar_shift_A": 0.209, "vacancies'_and_guest_anions'_sites": [{"what": "anion vacancy", "bonded_sites": ["Ba", "Hf", "Zr"], "nearest_dopant_A": 2.1, "nearest_vacancy_A": 7.1}, {"what": "anion vacancy", "bonded_sites": ["Ba", "Hf", "Zr"], "nearest_dopant_A": 2.0, "nearest_vacancy_A": 7.1}], "effective_polar_frequency_per_cm": 256, "ions'_part_of_the_permittivity_33": {"linear": 32.1, "between fields of ±1 MV/cm": 32.1}, "with_the_ions_clamped": {"e33_C_per_m2": 0.41, "C33_GPa": 418}, "ions'_part_of_e33_C_per_m2": {"linear": -1.88, "between strains of ±0.5%": -1.9}}}, "tetragonal (P4₂/nmc)": {"orientation": "It has its fourfold axis at about 55° to the film's normal.", "mean_static_permittivity": {"r²SCAN+rVV10": 33.5, "r²SCAN": 44.6, "PBEsol": 37.2, "LDA": 33.2}, "static_permittivity_normal_to_the_film": {"r²SCAN+rVV10": 26.7, "r²SCAN": 30.7, "PBEsol": 29.5, "LDA": 26.9}, "static_permittivity's_principal_values": {"r²SCAN+rVV10": [24.0, 29.0, 47.4], "r²SCAN": [25.3, 29.1, 79.3], "PBEsol": [26.6, 31.5, 53.3], "LDA": [25.9, 28.6, 45.2]}, "mean_optical_permittivity": {"r²SCAN+rVV10": 4.8, "r²SCAN": 4.76, "PBEsol": 5.22, "LDA": 5.25}, "gap_eV": {"r²SCAN+rVV10": 4.2, "r²SCAN": 4.19, "PBEsol": 3.7, "LDA": 3.83, "HSE06": 5.33}, "lattice_constants_A": {"r²SCAN+rVV10": [5.185, 5.146, 5.247], "r²SCAN": [5.192, 5.162, 5.269], "PBEsol": [5.175, 5.141, 5.237], "LDA": [5.142, 5.095, 5.175]}, "share_of_Hf_and_Zr_with_eight_bonds_of_those_that_vacancies_allow": {"r²SCAN+rVV10": 0.31, "r²SCAN": 0.27, "PBEsol": 0.31, "LDA": 0.31}, "what_explains_them_in_r²SCAN+rVV10": {"angles_deg": [89.6, 92.2, 92.4], "volume_per_cation_site_A3": 34.94, "density_g_per_cm3": 7.889, "by_element": {"Ba": {"coordination": 6.9, "bond_A": 2.601, "bader_charge_e": 1.55, "mean_born_charge_e": 2.84, "shift_against_O_pm_per_MV_per_cm": 1.21}, "Hf": {"coordination": 6.3, "bond_A": 2.128, "bader_charge_e": 2.72, "mean_born_charge_e": 5.23, "shift_against_O_pm_per_MV_per_cm": 0.86}, "Zr": {"coordination": 6.6, "bond_A": 2.162, "bader_charge_e": 2.69, "mean_born_charge_e": 5.29, "shift_against_O_pm_per_MV_per_cm": 0.7}, "O": {"coordination": 3.2, "bond_A": 2.149, "bader_charge_e": -1.36, "mean_born_charge_e": -2.64}}, "mean_stress_in_the_plane_GPa": 5.0, "anions'_mean_tetragonal_shift_along_a_b_c_A": [0.06, 0.05, 0.26], "vacancies'_and_guest_anions'_sites": [{"what": "anion vacancy", "bonded_sites": ["Ba", "Hf", "Hf", "Zr"], "nearest_dopant_A": 2.1, "nearest_vacancy_A": 3.4}, {"what": "anion vacancy", "bonded_sites": ["Ba", "Hf", "Zr", "Zr"], "nearest_dopant_A": 2.2, "nearest_vacancy_A": 3.4}], "effective_polar_frequency_per_cm": 235, "ions'_part_of_the_permittivity_33": {"linear": 19.4, "between fields of ±1 MV/cm": 19.4}}}, "monoclinic (P2₁/c)": {"orientation": "It has its long axis (when stress-free) at about 55° to the film's normal, its twofold axis at about 55° to the film's normal and the normal within its obtuse angle.", "mean_static_permittivity": {"r²SCAN+rVV10": 19.8, "r²SCAN": 20.3, "PBEsol": 20.8, "LDA": 19.7}, "static_permittivity_normal_to_the_film": {"r²SCAN+rVV10": 20.9, "r²SCAN": 21.4, "PBEsol": 21.8, "LDA": 20.5}, "static_permittivity's_principal_values": {"r²SCAN+rVV10": [16.8, 21.1, 21.6], "r²SCAN": [16.9, 21.6, 22.4], "PBEsol": [17.4, 22.2, 22.8], "LDA": [16.8, 20.9, 21.4]}, "mean_optical_permittivity": {"r²SCAN+rVV10": 4.81, "r²SCAN": 4.77, "PBEsol": 5.22, "LDA": 5.24}, "gap_eV": {"r²SCAN+rVV10": 4.38, "r²SCAN": 4.39, "PBEsol": 3.82, "LDA": 3.8, "HSE06": 5.44}, "lattice_constants_A": {"r²SCAN+rVV10": [5.17, 5.343, 4.978], "r²SCAN": [5.19, 5.356, 4.993], "PBEsol": [5.162, 5.34, 4.969], "LDA": [5.112, 5.3, 4.927]}, "what_explains_them_in_r²SCAN+rVV10": {"angles_deg": [90.4, 95.6, 90.3], "volume_per_cation_site_A3": 34.21, "density_g_per_cm3": 8.058, "by_element": {"Ba": {"coordination": 6.3, "bond_A": 2.601, "bader_charge_e": 1.53, "mean_born_charge_e": 2.89, "shift_against_O_pm_per_MV_per_cm": 0.71}, "Hf": {"coordination": 6.5, "bond_A": 2.121, "bader_charge_e": 2.71, "mean_born_charge_e": 5.17, "shift_against_O_pm_per_MV_per_cm": 0.56}, "Zr": {"coordination": 6.4, "bond_A": 2.135, "bader_charge_e": 2.67, "mean_born_charge_e": 5.22, "shift_against_O_pm_per_MV_per_cm": 0.59}, "O": {"coordination": 3.2, "bond_A": 2.128, "bader_charge_e": -1.35, "mean_born_charge_e": -2.61}}, "mean_stress_in_the_plane_GPa": -1.7, "vacancies'_and_guest_anions'_sites": [{"what": "anion vacancy", "bonded_sites": ["Ba", "Hf", "Zr"], "nearest_dopant_A": 2.1, "nearest_vacancy_A": 7.4}, {"what": "anion vacancy", "bonded_sites": ["Ba", "Hf", "Zr"], "nearest_dopant_A": 2.1, "nearest_vacancy_A": 7.4}], "effective_polar_frequency_per_cm": 328, "ions'_part_of_the_permittivity_33": {"linear": 15.5, "between fields of ±1 MV/cm": 15.5}}}}, "changes": {"from": "Hf0.5Zr0.5O2 with Ba on 6.25% of the cation sites and compensating vacancies on 3.12% of the O sites, as a (111) film at 0% biaxial strain", "the polar phase's static permittivity normal to the film": {"r²SCAN+rVV10": 3.1, "r²SCAN": 6.4, "PBEsol": 4.3, "LDA": 2.4, "methods_agree_on_the_sign": "yes"}, "the polar phase's e33, in C/m²": {"r²SCAN+rVV10": 0.13, "r²SCAN": -1.22, "PBEsol": -0.48, "LDA": 0.27, "methods_agree_on_the_sign": "no"}, "the polar phase's d33 with its plane clamped, in pm/V": {"r²SCAN+rVV10": 4.38, "r²SCAN": 5.46, "PBEsol": 4.91, "LDA": 3.15, "methods_agree_on_the_sign": "yes"}, "the tetragonal phase's static permittivity normal to the film, with its fourfold axis at about 55° to the film's normal": {"r²SCAN+rVV10": -1.9, "r²SCAN": 1.3, "PBEsol": -0.4, "LDA": -1.2, "methods_agree_on_the_sign": "no", "note": "In at least one method the other case's tetragonal cell is far from its pure phase."}}, "r²SCAN+rVV10_structure_of_the_polar_phase": {"cell_A": [[10.581, -0.107, -0.135], [-0.224, 10.164, -0.135], [-0.224, -0.107, 10.314]], "fractional_positions": {"Ba": "0.0054 0.0252 0.0064; 0.7386 0.5165 0.7611", "Hf": "0.9817 0.9852 0.5146; 0.0230 0.7516 0.2522; 0.9811 0.4916 0.5030; 0.0119 0.2592 0.7441; 0.7373 0.7524 0.4922; 0.7317 0.2492 0.5112; 0.4917 0.7506 0.7213; 0.5150 0.7540 0.2377; 0.4925 0.4835 0.9984; 0.4828 0.4893 0.4905; 0.4838 0.2550 0.7274; 0.2624 0.9955 0.2550; 0.2515 0.7611 0.0043; 0.2333 0.7673 0.5029; 0.2469 0.2658 0.9906", "Zr": "0.0241 0.7543 0.7577; 0.9891 0.4801 0.0007; 0.9919 0.2595 0.2665; 0.7667 0.9735 0.7447; 0.7678 0.9945 0.2698; 0.7540 0.7634 0.0181; 0.7649 0.4926 0.2535; 0.7315 0.2492 0.0092; 0.5209 0.9797 0.9789; 0.4944 0.9932 0.4948; 0.5087 0.2575 0.2500; 0.2675 0.9954 0.7618; 0.2632 0.4976 0.7462; 0.2572 0.4989 0.2403; 0.2274 0.2577 0.4951", "O": "0.8653 0.8371 0.8717; 0.8841 0.8395 0.6279; 0.8660 0.8543 0.3833; 0.8884 0.8482 0.1429; 0.9591 0.5891 0.8334; 0.8226 0.5882 0.5390; 0.9364 0.5868 0.3185; 0.8187 0.5849 0.0541; 0.8787 0.3154 0.8918; 0.8828 0.3480 0.6224; 0.8544 0.3499 0.3790; 0.8852 0.3709 0.1366; 0.9298 0.0806 0.7724; 0.8087 0.0723 0.5572; 0.9338 0.0890 0.3454; 0.8261 0.1289 0.1338; 0.6203 0.8287 0.8644; 0.6293 0.8741 0.6187; 0.6098 0.8867 0.3718; 0.6491 0.8958 0.1239; 0.5847 0.6394 0.5807; 0.6828 0.6624 0.3115; 0.5783 0.6522 0.0725; 0.5970 0.3430 0.8791; 0.6072 0.3678 0.6079; 0.6115 0.3977 0.3687; 0.6344 0.3904 0.1229; 0.6902 0.0780 0.8951; 0.5883 0.1275 0.6198; 0.6610 0.1473 0.3490; 0.5567 0.1448 0.0951; 0.3771 0.8556 0.8694; 0.3816 0.8804 0.6205; 0.3625 0.8590 0.3739; 0.4007 0.8712 0.1181; 0.4678 0.5840 0.8239; 0.3406 0.6251 0.5950; 0.4308 0.5970 0.3230; 0.3335 0.5932 0.0745; 0.3589 0.3651 0.8638; 0.3730 0.3764 0.6139; 0.3530 0.3653 0.3655; 0.3871 0.3577 0.1169; 0.4279 0.1026 0.8478; 0.3344 0.1263 0.6055; 0.4178 0.1057 0.3443; 0.2642 0.0998 0.0869; 0.1374 0.8803 0.8772; 0.1366 0.8980 0.6290; 0.1123 0.8909 0.3829; 0.1535 0.8630 0.1413; 0.2023 0.6561 0.8327; 0.0796 0.6532 0.5819; 0.1861 0.6507 0.3404; 0.0924 0.6260 0.0979; 0.1210 0.3920 0.8757; 0.1312 0.3950 0.6246; 0.1038 0.3933 0.3758; 0.1276 0.3481 0.1220; 0.1697 0.1519 0.8349; 0.0729 0.1584 0.5715; 0.1684 0.1524 0.3253"}}, "notes_on_the_results": {"doubts": ["In every method the polar cell lies 27 to 31% of the way from the pure phase to the tetragonal phase, so its piezoelectric constants can be far from an undistorted one's.", "The methods disagree widely on the polar phase's e33, in C/m²: from -2.63 to -1.47.", "In every method the tetragonal cell has distorted with the cell's own period, and only 27 to 31% of the Hf and Zr that could have eight bonds keep them. That can halve its permittivity."]}, "run_times": ["one phase's search with PET-MAD, and its r²SCAN+rVV10 relaxations in our DFT code, 3 runs (94 atoms): 1,556 to 2,038 s each on 4 vCPUs (AMD EPYC).", "one phase's search with PET-MAD, and its r²SCAN+rVV10 relaxations in our DFT code, 3 runs (94 atoms): 1,509 to 3,041 s each on 8 vCPUs (AMD EPYC).", "one phase's r²SCAN+rVV10 relaxations in our DFT code as a clamped film, with starts and steps from PET-MAD, 3 runs (94 atoms): 346 to 1,067 s each on 8 vCPUs (AMD EPYC, Intel Xeon).", "r²SCAN+rVV10 relaxations and responses to fields and strains, for 3 phases, in our DFT code (94 atoms): 3,596 s on 16 vCPUs (AMD EPYC).", "the phases relaxed again in r²SCAN, in our DFT code, with steps from PET-MAD (94 atoms): 325 s on 8 vCPUs (Intel Xeon).", "r²SCAN relaxations and responses to fields and strains, for 3 phases, in our DFT code (94 atoms): 2,823 s on 16 vCPUs (Intel Xeon).", "the phases relaxed again in PBEsol, in our DFT code, with steps from PET-MAD (94 atoms): 339 s on 8 vCPUs (Intel Xeon).", "PBEsol relaxations and responses to fields and strains, for 3 phases, in our DFT code (94 atoms): 1,160 s on 16 vCPUs (AMD EPYC).", "the phases relaxed again in LDA, in our DFT code, with steps from PET-MAD (94 atoms): 768 s on 8 vCPUs (Intel Xeon).", "LDA relaxations and responses to fields and strains, for 3 phases, in our DFT code (94 atoms): 1,515 s on 16 vCPUs (AMD EPYC 9755).", "HSE06 single points in our DFT code, with a search for lower electronic states (94 atoms): 30 s on one H100."]}